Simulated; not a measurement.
{"formula": "BaAlSiH", "space_group": "P3m1", "property": "infrared spectrum", "method": {"name": "r²SCAN, from the harmonic vibrations at Γ and the Born charges", "program": "dft", "known_error": "In our tests of r²SCAN on 200 measured infrared and Raman lines of 41 crystals, half of the frequencies were within 1.6% and nine in ten within 7%, soft ones worst, but no intensity was compared with a measurement."}, "notes": ["By symmetry, the optical modes are 3A1 + 3E, seen in both Raman and infrared spectra.", "Only a few kinds of bond are examined in naming a mode's motion, so it may also stretch others.", "The lines are at their harmonic, transverse frequencies. Stability away from Γ wasn't calculated. Intensities are areas, averaged over directions and for a mole of the formula as it's written. A relative one has the largest as 100. Brackets give the direction of the field that is absorbed. Only the main shares of the kinetic energy are given."], "values": {"infrared_active_lines": 6, "strongest_line_cm-1": 870, "its_intensity_km_per_mol": 3511, "total_intensity_km_per_mol": 7485, "highest_polar_longitudinal_frequency_cm-1": 1364, "lines": [{"frequency_cm-1": 140, "symmetry": "E (⊥ c)", "relative_intensity": 2, "raman_active": true, "kinetic_energy": "Si 37%, Al 34%, Ba 29%"}, {"frequency_cm-1": 150, "symmetry": "A1 (∥ c)", "relative_intensity": 7, "raman_active": true, "kinetic_energy": "Si 61%, Ba 26%"}, {"frequency_cm-1": 247, "symmetry": "A1 (∥ c)", "relative_intensity": 0, "raman_active": true, "kinetic_energy": "Al 72%, Si 24%", "motion": "shifts AlH groups"}, {"frequency_cm-1": 389, "symmetry": "E (⊥ c)", "relative_intensity": 30, "raman_active": true, "kinetic_energy": "Al 52%, Si 48%", "motion": "stretches Al–Si"}, {"frequency_cm-1": 870, "symmetry": "E (⊥ c)", "relative_intensity": 100, "raman_active": true, "kinetic_energy": "H 99%", "motion": "turns AlH groups"}, {"frequency_cm-1": 1309, "symmetry": "A1 (∥ c)", "relative_intensity": 73, "raman_active": true, "kinetic_energy": "H 97%", "motion": "stretches Al–H"}]}, "structure": {"cell": {"a": 4.318, "c": 5.257}, "sites": [["Ba", "1a", 0, 0, 0], ["Al", "1b", "1/3", "2/3", 0.4622], ["Si", "1c", "2/3", "1/3", 0.5419], ["H", "1b", "1/3", "2/3", 0.1338]], "relaxed_in": "r²SCAN", "starting_structure": "a calculated one from the Materials Project"}, "ground_state": {"method": "r²SCAN", "program": "dft", "energy_above_hull_meV_per_atom": 0, "magnetic_order": "none"}, "notes_on_the_results": {"notes": ["The Born charges, as means over directions and each element's atoms, are 2.22 for Ba, 1.94 for Al, −2.70 for Si and −1.45 for H. A line's dipole needn't follow from the mean Born charges, since their principal values run from 1.21 to 2.30 for Al.", "The remaining notes are on the crystal's structure and ground state.", "At its size, the gap in r²SCAN is typically 20 to 40% too narrow, by our tests, and can be under half the real one."]}, "run_times": {"this_property": ["r²SCAN DFPT Γ-point phonons, permittivity and Born charges with their ground state (4 atoms, 288 k-points, 972-point k-mesh for the density and further k-points of its own for the field's response): 15 s on 16 vCPUs (AMD EPYC)."]}}